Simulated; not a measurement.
{"formula": "Sc3RuIr2", "space_group": "P-3m1", "property": "plasma frequency and Fermi velocity", "method": {"name": "r²SCAN", "program": "The DFT code and BoltzTraP2 26.3.1", "known_error": "In our tests on 28 metals, its plasma frequencies missed the measured ones by 13% in the median and were mostly too high, most of all in the magnets Fe and FeSn, at 1.7 and 2.6 times the measured."}, "notes": ["BoltzTraP2 interpolated the bands from 2234 irreducible k-points. The sums over the Fermi surface are at 300 K, without spin–orbit coupling. The plasma frequency is Drude's, unscreened. All electrons are taken to have one mean free path λ, which isn't calculated. Correlations that make electrons heavier are left out."], "structure": {"cell": {"a": 4.53, "c": 11.09}, "sites": [["Sc", "2c", 0, 0, 0.2482], ["Sc", "2d", "1/3", "2/3", 0.0829], ["Sc", "2d", "1/3", "2/3", 0.5848], ["Ru", "2d", "1/3", "2/3", 0.8325], ["Ir", "1a", 0, 0, 0], ["Ir", "1b", 0, 0, 0.5], ["Ir", "2d", "1/3", "2/3", 0.3336]], "relaxed_in": "r²SCAN", "starting_structure": "a calculated one from the Alexandria database"}, "values": {"plasma_frequency_eV": 5.94, "rms_fermi_velocity_1e5_m_per_s": 7.65, "resistivity_times_mean_free_path_1e-16_ohm_m2": 11.4, "lowest_plasma_frequency_eV": 5.88, "highest_plasma_frequency_eV": 5.97, "resistivity_times_mean_free_path_along_best_axis_1e-16_ohm_m2": 11.3, "resistivity_times_mean_free_path_along_worst_axis_1e-16_ohm_m2": 11.8}, "ground_state": {"method": "r²SCAN", "program": "dft", "energy_above_hull_meV_per_atom": 0, "magnetic_order": "none"}, "notes_on_the_results": {"notes": ["The plasma frequency is 5.97 eV in the ab plane and 5.88 along c, with a root mean square of 5.94. On their own k-mesh, these sums have 0.38 states per eV and atom at the Fermi level.", "The resistivity times λ is 11.3 × 10⁻¹⁶ Ω m² in the ab plane and 11.8 along c, with a harmonic mean of 11.4."]}, "run_times": {"this_property": ["r²SCAN single point with band energies (12 atoms, 243 k-points, bands at 54 k-points): 22 s on 4 vCPUs (AMD EPYC).", "r²SCAN single point with band energies, 9 runs (12 atoms, 243 k-points): from 10 s (bands at 119 k-points) to 34 s (bands at 1,117 k-points) on 16 vCPUs (AMD EPYC), summing to 3.4 min.", "BoltzTraP2, band interpolation and Boltzmann transport, 5 runs (12 atoms, 4 bands): from 6 s (303 irreducible k-points) to 36 s (2,234 irreducible k-points) on 4 vCPUs (AMD EPYC), summing to 65 s.", "Together these used 60 vCPU-minutes."]}}